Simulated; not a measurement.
{"property": "energy of a planar fault", "host": "SiC", "host_structure": "4H", "fault": "triple Shockley stacking fault (5,3) on (0 0 0 1)", "series": ["The triple Shockley stacking fault (5,3) on (0 0 0 1) in 4H crystals", "Planar faults in 4H-SiC"], "definition": "The energy is the excess over the perfect crystal, for each unit of the fault's area. The fault's numbers are Zhdanov's, counted towards the Si face. A negative energy means that the faulted crystal lies below the perfect one.", "method": "r²SCAN, with plane waves and PAW, in a periodic cell of 48 atoms with no vacuum, and one fault in its 60 Å. The stacking defines the structure, so none was searched for. The atoms and the cell relaxed along the normal, keeping the threefold symmetry. The plane waves faded out smoothly about a cutoff of 390 eV, with Gaussian smearing of 0.01 eV, and energies are taken to zero width. It was relaxed on 9×9×1 k-points, and its energy is on 15×15×1. The DFT code's search for lower electronic states ran on each final structure, and included magnetic ones. HSE06, PBEsol and LDA repeated it as single points on r²SCAN's structures, at 390, 390 and 390 eV. The structures were scaled by 1.000 for PBEsol and 0.994 for LDA, which brings the pure host to that functional's own volume. HSE06 took the coarser mesh, and its energies add r²SCAN's change from that to the finer one. TASK gave band edges alone. There is no spin–orbit coupling, and no vibration or temperature. Neighbours are listed out to 2.30 Å, or to 1.22 times the nearest one's distance if that is more.", "known_errors": "Against measured intrinsic, I2 and single Shockley faults in 20 semiconductors, the median error was 10% (6 mJ/m²) in r²SCAN, 11% in HSE06, 18% in PBEsol and 29% in LDA. r²SCAN missed by a factor of 1.7 to 4.6 in ZnO, where it was low, and in GaN, InN, BeO, ZnS and ZnSe, where it was high. Other stackings' energies weren't checked. Cells half as long again moved 14 faults' energies by 1.2 mJ/m² (0.5%) on average, and at most by 9 (2.5%).", "fault_energy_mJ_per_m2": {"r2SCAN": -2.7, "HSE06": 7.5, "PBEsol": 16.4, "LDA": 15.1}, "agreement": "The methods disagree on the sign. They span 19.1, or 183% of their mean size.", "beyond_DFT": {"about": "The random-phase approximation on r²SCAN's orbitals, in the DFT code, for unrelaxed and evenly spaced layers in a cell of 24 atoms, on 11×11×1 k-points, at 570 eV with screening to 300. The estimate adds its difference from r²SCAN there to r²SCAN's relaxed energy. On 19 measured faults such estimates had a median error of 16% (4 mJ/m²), against about 10% for r²SCAN.", "in_that_cell_mJ_per_m2": {"r2SCAN": -4.2, "RPA": -13.8}, "RPA_estimate_mJ_per_m2": -12.2}, "band_edges": {"about": "These are one-electron levels of the repeated cell, with no exciton. Each shift is from the perfect crystal's edge, aligned by the atoms' potentials midway between faults, and a narrowing over the gap means that the bands overlap. r²SCAN looked for the edges at the crystal's valleys and along lines of the plane's zone, and the other functionals took its best k-points, which are in the cell's first two reciprocal vectors. A share is a level's within 13 Å of a fault's middle, where 42% of the atoms lie. A level that the fault binds weakly or repels depends on the faults' spacing, and on the field that their steps of potential leave between them. A shift away from the gap comes from the repetition, and a lone fault has none. Against 12 measured falls of an exciton's energy at stacking faults, HSE06's narrowing had a median error of 23% (0.03 eV). It was within 15% for six of seven faults in 4H-SiC and 78% too large for the (4,1) fault, and 31 to 52% too small in GaN, ZnO and GaAs. Other boundaries' levels weren't checked. Cells half as long again moved five narrowings by 0.02 eV (14%) on average, and more than doubled 3C-SiC's, which is polar.", "HSE06": {"perfect_gap_eV": 3.139, "narrowing_eV": 0.586, "last_filled_level": {"shift_eV": 0.037, "share_near_a_fault": 0.38, "k_in_the_plane": [0.0, 0.0]}, "first_empty_level": {"shift_eV": -0.549, "share_near_a_fault": 0.99, "k_in_the_plane": [0.5, 0.0]}}, "r2SCAN": {"perfect_gap_eV": 2.607, "narrowing_eV": 0.562, "last_filled_level": {"shift_eV": 0.039, "share_near_a_fault": 0.39, "k_in_the_plane": [0.0, 0.0]}, "first_empty_level": {"shift_eV": -0.523, "share_near_a_fault": 0.99, "k_in_the_plane": [0.5, 0.0]}}, "TASK": {"perfect_gap_eV": 2.961, "narrowing_eV": 0.621, "last_filled_level": {"shift_eV": 0.047, "share_near_a_fault": 0.42, "k_in_the_plane": [0.0, 0.0]}, "first_empty_level": {"shift_eV": -0.574, "share_near_a_fault": 0.99, "k_in_the_plane": [0.5, 0.0]}}, "agreement_on_the_narrowing": "The methods agree on the sign. They span 0.059, or 10% of their mean size."}, "rise_in_an_electron's_potential_energy_across_the_fault_towards_the_cation_face_eV": {"r2SCAN": -0.258, "HSE06": -0.26, "PBEsol": -0.249, "LDA": -0.25}, "at_the_fault_r2SCAN": {"energy_for_each_cell_of_the_plane_meV": -1.4, "area_of_that_cell_ang2": 8.2, "on_the_coarser_mesh_mJ_per_m2": -2.6, "expansion_along_the_normal_ang": -0.015, "layers_by_cubic_or_hexagonal_stacking": "hchchchchcccchcchchchchc", "nearest_inequivalent_atoms": [{"element": "C", "height_ang": -4.09, "stacking": "cubic", "neighbours_ang": "3 Si at 1.884, 1 Si at 1.889", "bader_charge_e": -2.89}, {"element": "Si", "height_ang": -3.47, "stacking": "cubic", "neighbours_ang": "3 C at 1.884, 1 C at 1.889", "bader_charge_e": 2.89}, {"element": "C", "height_ang": -1.58, "stacking": "cubic", "neighbours_ang": "3 Si at 1.884, 1 Si at 1.889", "bader_charge_e": -2.89}, {"element": "Si", "height_ang": -0.95, "stacking": "cubic", "neighbours_ang": "3 C at 1.884, 1 C at 1.889", "bader_charge_e": 2.89}, {"element": "C", "height_ang": 0.94, "stacking": "cubic", "neighbours_ang": "4 Si at 1.887", "bader_charge_e": -2.89}, {"element": "Si", "height_ang": 1.57, "stacking": "hexagonal", "neighbours_ang": "3 C at 1.886, 1 C at 1.894", "bader_charge_e": 2.89}, {"element": "C", "height_ang": 3.46, "stacking": "hexagonal", "neighbours_ang": "3 Si at 1.883, 1 Si at 1.894", "bader_charge_e": -2.89}, {"element": "Si", "height_ang": 4.09, "stacking": "cubic", "neighbours_ang": "3 C at 1.883, 1 C at 1.889", "bader_charge_e": 2.9}]}, "perfect_crystal_r2SCAN": {"space_group": "P6_3mc (186)", "unstrained_cell_to_which_the_indices_refer": {"a_ang": 3.078, "b_ang": 3.078, "c_ang": 10.076, "alpha": 90.0, "beta": 90.0, "gamma": 120.0}, "bulk_modulus_at_fixed_shape_and_sites_GPa": 227, "unstrained_gap_eV": 2.61, "atoms": [{"element": "C", "neighbours_ang": "3 Si at 1.883, 1 Si at 1.895", "bader_charge_e": -2.89}, {"element": "Si", "neighbours_ang": "3 C at 1.883, 1 C at 1.889", "bader_charge_e": 2.9}, {"element": "C", "neighbours_ang": "4 Si at 1.887", "bader_charge_e": -2.89}, {"element": "Si", "neighbours_ang": "3 C at 1.886, 1 C at 1.895", "bader_charge_e": 2.89}]}, "structure_r2SCAN": {"space_group": "R3m (160)", "cell_ang": [[3.078, 0.0, 0.0], [1.539, 2.665, 0.0], [-1.539, -0.888, 60.444]], "atoms_ang": ["Si 0.000 0.000 0.008", "C 0.000 0.000 1.902", "Si 1.539 0.888 2.527", "C 1.539 0.888 4.415", "Si 3.078 1.777 5.046", "C 3.078 1.777 6.941", "Si 1.539 0.888 7.565", "C 1.539 0.888 9.453", "Si 0.000 0.000 10.085", "C 0.000 0.000 11.979", "Si 1.539 0.888 12.603", "C 1.539 0.888 14.491", "Si 3.078 1.777 15.123", "C 3.078 1.777 17.017", "Si 1.539 0.888 17.641", "C 1.539 0.888 19.529", "Si 0.000 0.000 20.161", "C 0.000 0.000 22.055", "Si 1.539 0.888 22.680", "C 1.539 0.888 24.568", "Si 3.078 1.777 25.195", "C 3.078 1.777 27.084", "Si 0.000 0.000 27.711", "C 0.000 0.000 29.600", "Si 1.539 0.888 30.226", "C 1.539 0.888 32.115", "Si 3.078 1.777 32.746", "C 3.078 1.777 34.640", "Si 1.539 0.888 35.265", "C 1.539 0.888 37.153", "Si 0.000 0.000 37.780", "C 0.000 0.000 39.668", "Si 3.078 1.777 40.299", "C 3.078 1.777 42.194", "Si 0.000 0.000 42.818", "C 0.000 0.000 44.706", "Si 1.539 0.888 45.338", "C 1.539 0.888 47.232", "Si 0.000 0.000 47.856", "C 0.000 0.000 49.744", "Si 3.078 1.777 50.376", "C 3.078 1.777 52.270", "Si 0.000 0.000 52.895", "C 0.000 0.000 54.783", "Si 1.539 0.888 55.414", "C 1.539 0.888 57.308", "Si 0.000 0.000 57.933", "C 0.000 0.000 59.821"]}, "run_times": ["r²SCAN relaxation of the perfect crystal, in the DFT code (8 atoms): 12 s on 8 vCPUs (AMD EPYC).", "r²SCAN relaxation of a fault, with single points of it and of the perfect crystal, in the DFT code (48 atoms): 114 s on 16 vCPUs (AMD EPYC).", "HSE06 single points on r²SCAN's structures, in the DFT code (48 atoms): 50 s on one H200.", "PBEsol search for the perfect crystal's volume, in the DFT code (8 atoms): 4 s on 8 vCPUs (AMD EPYC).", "PBEsol single points on r²SCAN's structures, in the DFT code (48 atoms): 51 s on 16 vCPUs (AMD EPYC).", "LDA search for the perfect crystal's volume, in the DFT code (8 atoms): 5 s on 8 vCPUs (AMD EPYC).", "LDA single points on r²SCAN's structures, in the DFT code (48 atoms): 48 s on 16 vCPUs (AMD EPYC).", "TASK single points on r²SCAN's structures, in the DFT code (48 atoms): 110 s on 16 vCPUs (AMD EPYC).", "r²SCAN single points with the RPA's energy, on short unrelaxed cells, in the DFT code (24 atoms): 46 s on one H200."]}